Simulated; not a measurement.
{"formula": "Ca12Cu5In", "space_group": "Immm", "property": "electric field gradients and quadrupole couplings", "method": {"name": "r²SCAN", "program": "dft", "known_error": "In our tests on 74 crystals, 83 quadrupole couplings of various elements lay typically 10% from the measured ones, and within 25% four times in five, though small ones can be far off."}, "notes": ["The gradients are for atoms at rest. Vzz is the tensor's principal value of largest size. A coupling is the size of eQVzz/h, for the isotope's tabulated quadrupole moment Q (Stone, IAEA, INDC(NDS)-0833, 2021). A site's number counts its element's sites in the structure's order.", "Spin–orbit coupling is left out, which can move the gradients at and beside In. In our tests it moved some heavy elements' by next to nothing, and Bi's in Bi₂Se₃ by over half."], "caution": "Some of these results are doubtful; see the notes after them.", "structure": {"cell": {"a": 9.808, "b": 10.03, "c": 10.717}, "sites": [["Ca", "8l", 0, 0.1908, 0.2289], ["Ca", "8m", 0.3009, 0, 0.3257], ["Ca", "8n", 0.2866, 0.1836, 0], ["Cu", "2a", 0, 0, 0], ["Cu", "4g", 0, 0.3748, 0], ["Cu", "4j", 0.5, 0, 0.1132], ["In", "2c", 0.5, 0.5, 0]], "relaxed_in": "r²SCAN", "starting_structure": "a calculated one from the Alexandria database"}, "values": {"sites": {"Ca1": {"Vzz_1e21_V_per_m2": 1.47, "asymmetry": 0.95, "isotope": "43Ca", "quadrupole_coupling_size_MHz": 1.45, "highest_NQR_line_MHz": 0.281}, "Ca2": {"Vzz_1e21_V_per_m2": -1.23, "asymmetry": 0.99, "isotope": "43Ca", "quadrupole_coupling_size_MHz": 1.22, "highest_NQR_line_MHz": 0.233}, "Ca3": {"Vzz_1e21_V_per_m2": -1.09, "asymmetry": 0.08, "isotope": "43Ca", "quadrupole_coupling_size_MHz": 1.07, "highest_NQR_line_MHz": 0.23}, "Cu1": {"Vzz_1e21_V_per_m2": -1.67, "asymmetry": 0.72, "Vzz_axis": "along a", "isotope": "63Cu", "quadrupole_coupling_size_MHz": 8.87, "highest_NQR_line_MHz": 4.81}, "Cu2": {"Vzz_1e21_V_per_m2": -2.83, "asymmetry": 0.65, "Vzz_axis": "along b (towards a neighbouring Cu)", "isotope": "63Cu", "quadrupole_coupling_size_MHz": 15.0, "highest_NQR_line_MHz": 8.03}, "Cu3": {"Vzz_1e21_V_per_m2": 2.51, "asymmetry": 0.24, "Vzz_axis": "along a", "isotope": "63Cu", "quadrupole_coupling_size_MHz": 13.4, "highest_NQR_line_MHz": 6.75}, "In": {"Vzz_1e21_V_per_m2": -5.16, "asymmetry": 0.73, "isotope": "115In", "quadrupole_coupling_size_MHz": 96.3, "highest_NQR_line_MHz": 15.3}}}, "ground_state": {"method": "r²SCAN", "program": "dft", "energy_above_hull_meV_per_atom": 44, "magnetic_order": "none"}, "notes_on_the_results": {"notes": ["By Löwdin's projections, Cu1's d orbitals hold 9.80 electrons, and dxy + dx²−y² − (dxz + dyz)/2 − dz² is 0.00, with z along the axis of Vzz; Cu2's d orbitals hold 9.78 electrons, and dxy + dx²−y² − (dxz + dyz)/2 − dz² is 0.00, with z along the axis of Vzz; Cu3's d orbitals hold 9.79 electrons, and dxy + dx²−y² − (dxz + dyz)/2 − dz² is 0.00, with z along the axis of Vzz. These counts move charge from anions to cations, so they compare only between sites with like neighbours, and to about 0.03 electron. A positive imbalance makes Vzz more positive, but uneven p orbitals, which aren't counted, often outweigh it.", "At Ca1, Ca2, Ca3 and In, a coarser mesh of k-points may change the gradient by up to a quarter, or by 0.04 × 10²¹ V/m² where it is small.", "Where the asymmetry is near 1, Vzz's sign and axis say little."]}, "run_times": {"this_property": ["r²SCAN single point with electric field gradients, 2 runs (18 atoms): 30 s (192 k-points) and 41 s (384 k-points) on 16 vCPUs (Intel Xeon).", "r²SCAN single point (18 atoms, 192 k-points): 19 s on 16 vCPUs (AMD EPYC).", "Together these used 24 vCPU-minutes."]}}